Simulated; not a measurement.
{"title": "Li dissolved in NbC", "series": ["Guests in NbC, between the sites", "Guests in NbC, on the Nb site", "Li in conducting carbides, between the sites", "Li in conducting carbides, on a metal's site"], "method": "Plane-wave PAW DFT in our DFT code, in a neutral periodic cell of the ideal crystal, of fixed size, at 0 K, with no zero-point energy or spin–orbit coupling. The learned potential PET-OMat-S 1.0 proposed starting structures, and gives none of the values. r²SCAN relaxed them with quicker settings: a 2×2×2 k-mesh, a smearing of 0.2 eV, coarser grids, larger cores for a host's late metals, and plane waves that fade out around 390 eV. r²SCAN's energies are single points at those structures, on a 5×5×5 mesh (interpolated from a coarser one) with that cutoff at 390 eV and a search for lower electronic and magnetic states, and are extrapolated from a smearing of 0.1 eV to none. PBEsol, RPBE and optB86b-vdW gave single points on the coarse mesh, with spin only where r²SCAN has moments and with those structures stretched to each one's own lattice, and take r²SCAN's correction for the mesh.", "definitions": "A solution energy is that of putting one guest atom in the crystal, and is positive where that costs energy. The guest comes from body-centred cubic Li. A removed host atom goes to a reservoir at either of two limits. Each is where the host meets that pure element (body-centred cubic Nb; diamond) or, if that comes first, where the other element's vacancies cost nothing. Each method has its own limits, which are named as in r²SCAN. These are outer bounds, which ignore antisites, the host's other compounds and any that the guest would form. A relaxation volume is by how much the defect would swell a free crystal, from the cell's pressure. The strain energy is roughly what that swelling would take off the solution energy, and hasn't been taken off. A route's highest saddle includes the making of any vacancy, and so is its activation energy in equilibrium, along its easiest direction. Routes and sites that aren't listed aren't compared, and may be lower.", "known_errors": "These solution energies haven't been checked against measurements. Interstitials' barriers in compounds haven't been checked against measurements. In compounds, activation energies were on average 51% off the measured ones, and 9 of 10 were too high. That misses our mark for the values. In tests, a final mesh 1.6 times as dense moved 9 solution energies by 0.03 eV on average (0.9% of their size, and 0.06 eV at most). Cells of twice the size moved 15 solution energies by 0.05 eV on average (1.4% of their size, and 0.19 eV at most). VASP in our DFT code's place moved 9 solution energies by 0.01 eV on average (0.3% of their size, and 0.03 eV at most).", "doubts": ["Some of these results are doubtful; see the notes after them."], "host": {"name": "NbC", "structure": "rock salt", "space_group": "Fm-3m (225)", "r²SCAN lattice constants, Å": [4.482, 4.482, 4.482], "r²SCAN bulk modulus, GPa": 311, "supercell": "128 sites, at least 12.68 Å from their images", "formation energy, eV per atom": {"r²SCAN": -0.69, "PBEsol": -0.63, "RPBE": -0.61, "optB86b-vdW": -0.65}, "r²SCAN mean Bader charges, e": {"Nb": 1.85, "C": -1.85}, "r²SCAN chemical potentials, in eV from the pure elements'": {"Nb-rich (where C vacancies cost nothing)": {"Nb": -1.32, "C": -0.06}, "C-rich": {"Nb": -1.38, "C": 0.0}}}, "sites": {"on the Nb site": {"solution energy, eV": {"against pure Nb": {"r²SCAN": 1.97, "PBEsol": 2.36, "RPBE": 1.98, "optB86b-vdW": 2.14}, "Nb-rich (where C vacancies cost nothing)": {"r²SCAN": 0.65, "optB86b-vdW": 0.97}, "C-rich": {"r²SCAN": 0.59, "optB86b-vdW": 0.84}}, "agreement": "r²SCAN, PBEsol, RPBE and optB86b-vdW put its value against pure Nb from 1.97 to 2.36 eV, a spread of 20% of r²SCAN's value.", "in r²SCAN": {"guest's nearest atoms' distances, Å": {"C": [2.27, 2.27, 2.27, 2.27, 2.27, 2.27]}, "guest's Bader charge, e": 0.88, "guest's Bader volume, Å³": 2.9, "guest's moment, μB": 0.0, "relaxation volume, Å³": -2.3, "those distances in the perfect crystal, Å": {"C": [2.24, 2.24, 2.24, 2.24, 2.24, 2.24]}, "guest's distance from the site, Å": 0.0, "largest move of a host atom, Å": 0.06, "strain energy of the fixed cell, eV": 0.0, "atoms around the guest (x y z from it, Å)": "C 0.00 0.00 -2.27; C -2.27 0.00 0.00; C 2.27 0.00 0.00; C 0.00 -2.27 0.00; C 0.00 0.00 2.27; C 0.00 2.27 0.00; Nb 2.20 0.01 2.20; Nb -2.20 -0.01 -2.20; Nb 2.20 2.20 0.02; Nb 0.00 2.21 -2.20; Nb 2.21 0.00 -2.20; Nb -0.01 -2.20 -2.21; Nb -2.20 -2.20 -0.01; Nb 0.01 2.21 2.20; Nb -2.20 2.21 0.00; Nb -2.20 0.00 2.21; Nb 2.21 -2.20 0.00; Nb 0.00 -2.20 2.21"}}, "added, as an interstitial": {"solution energy, eV": {"r²SCAN": 3.79, "PBEsol": 3.89, "RPBE": 3.89, "optB86b-vdW": 3.82}, "agreement": "r²SCAN, PBEsol, RPBE and optB86b-vdW put it from 3.79 to 3.89 eV, a spread of 3% of r²SCAN's value.", "in r²SCAN": {"form": "The guest lies off the sites, 1.92 Å from the nearest.", "guest's nearest atoms' distances, Å": {"C": [1.92, 1.94, 1.94, 1.94], "Nb": [2.19, 2.19, 2.19, 2.2]}, "guest's Bader charge, e": 0.76, "guest's Bader volume, Å³": 2.0, "guest's moment, μB": 0.0, "relaxation volume, Å³": 8.2, "atoms around the guest (x y z from it, Å)": "C -1.11 -1.11 -1.11; C -1.11 1.13 1.13; C 1.13 -1.11 1.13; C 1.13 1.13 -1.11; Nb 1.28 -1.26 -1.26; Nb -1.26 -1.26 1.28; Nb -1.26 1.28 -1.26; Nb 1.27 1.27 1.27", "strain energy of the fixed cell, eV": 0.05}}}, "compared": {"Nb-rich (where C vacancies cost nothing)": {"lowest of these sites": {"r²SCAN": "Nb site", "optB86b-vdW": "Nb site"}, "each route's highest saddle over the guest on its lowest site, eV": {"as an interstitial": {"r²SCAN": 4.79, "optB86b-vdW": 4.53}, "by Nb vacancies": {"r²SCAN": 7.6, "optB86b-vdW": 8.19}}, "lowest of these routes": {"r²SCAN": "as an interstitial", "optB86b-vdW": "as an interstitial"}}, "C-rich": {"lowest of these sites": {"r²SCAN": "Nb site", "optB86b-vdW": "Nb site"}, "each route's highest saddle over the guest on its lowest site, eV": {"as an interstitial": {"r²SCAN": 4.86, "optB86b-vdW": 4.65}, "by Nb vacancies": {"r²SCAN": 7.54, "optB86b-vdW": 8.07}}, "lowest of these routes": {"r²SCAN": "as an interstitial", "optB86b-vdW": "as an interstitial"}}}, "notes_on_the_results": {"doubts": ["In PBEsol and RPBE, unlike r²SCAN, this ideal crystal would gain by forming vacancies or its elements at any chemical potentials, so they have no values at the limits. In PBEsol that may come only from a slight distortion of the perfect supercell.", "In r²SCAN the guest and a vacancy on the Nb sites still repel by 0.22 eV when 5.49 Å apart. If that comes from the cell's size, that site's solution, binding and activation energies are off by up to as much.", "The route as an interstitial has doubts, which its own record lists.", "The route by Nb vacancies has doubts, which its own record lists."]}, "run_times": ["r²SCAN relaxation of the perfect supercell, in our DFT code (128 atoms): 99 s on 16 vCPUs (AMD EPYC).", "r²SCAN single points at the full cutoff, on the fine mesh with a search for lower electronic states, and on the coarse mesh, in our DFT code (128 atoms): 658 s on 16 vCPUs (AMD EPYC).", "single points in PBEsol, RPBE, optB86b-vdW, in our DFT code (128 atoms): 96 s on 8 vCPUs (AMD EPYC).", "relaxations of a reference crystal or molecule in each functional, in our DFT code, 8 runs (1 to 8 atoms): 4 to 13 s each on 8 vCPUs (AMD EPYC).", "a search for single sites' forms with the learned potential PET-OMat-S 1.0, which only proposes structures (128 atoms): 112 s on 4 vCPUs (AMD EPYC).", "r²SCAN relaxations of one site, in our DFT code (128 atoms): 144 s on 8 vCPUs (Intel Xeon 6975P-C).", "r²SCAN single points at the full cutoff, on the fine mesh with a search for lower electronic states, and on the coarse mesh, in our DFT code, 3 runs (128 to 129 atoms): 28 to 30 s each on one H100.", "single points in PBEsol, RPBE, optB86b-vdW, in our DFT code, 2 runs (128 to 129 atoms): 11 to 14 s each on one H100.", "a search for forms and paths with the learned potential PET-OMat-S 1.0, which only proposes structures (129 atoms): 311 s on 8 vCPUs (Intel Xeon).", "a stretch of the search for the lowest path, which is many r²SCAN relaxations and elastic bands, in our DFT code (129 atoms): 54 s on one H100."]}